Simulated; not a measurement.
{"formula": "TiIr2Be", "space_group": "Fm-3m", "property": "optical response and colour of a metal", "method": {"name": "r²SCAN", "program": "dft", "known_error": "In our tests on 21 metals, its reflectance near 633 nm missed the measured one by 4 percentage points in the median, but by 19 to 28 in copper, TiN and AuAl₂, and in an earlier test by 38 in VN."}, "notes": ["The spectrum is that of independent particles, without local fields or spin–orbit coupling. The free electrons' damping isn't calculated, but taken as 0.1 eV. The transitions between bands are smeared by 0.1 eV, and their lifetimes, which would smooth peaks and dips, are left out.", "A reflectance is a flat surface's at normal incidence, and the colour is that of its mirror reflection in daylight. They and ε are means over polarisations. The film is free-standing and has that mean ε, and the sunlight is AM1.5G. The sphere is far smaller than the wavelength, and a value for a range is a mean over photon energy. The dip is the lowest clear local minimum from 390 to 750 nm, and its place is only rough."], "caution": "Some of these results are doubtful; see the notes after them.", "structure": {"cell": {"a": 5.919}, "sites": [["Ti", "4a", 0, 0, 0], ["Ir", "8c", 0.25, 0.25, 0.25], ["Be", "4b", 0.5, 0.5, 0.5]], "relaxed_in": "r²SCAN", "starting_structure": "a calculated one from the Open Quantum Materials Database"}, "values": {"unscreened_plasma_energy_of_free_electrons_eV": null, "lowest_plasmon_eV": null, "interband_onset_eV": null, "reflectance_percent": {"450 nm": 48, "550 nm": 58, "633 nm": 58, "650 nm": 58}, "permittivity_at_633_nm": {"ε1": 18, "ε2": 35}, "dip_in_reflectance": {"wavelength_nm": 420, "reflectance_percent": 45}, "interband_ε2": {"0.5 eV": 12, "0.75 eV": 12, "1 eV": 15, "1.25 eV": 23, "1.5 eV": 33, "2 eV": 35, "3 eV": 17, "5 eV": 13}, "colour_CIELAB": {"L*": 80, "a*": -2, "b*": 8, "C*": 8}, "sunlight_absorbed_by_an_opaque_piece_percent": 45, "daylight_through_a_10_nm_film_percent": 13, "absorption_of_a_small_sphere_in_water_um2_per_um3": {"400 to 700 nm": 8.7, "700 to 1350 nm": 1.7}, "mean_interband_ε2_from_800_to_2500_nm": 19}, "ground_state": {"method": "r²SCAN", "program": "dft", "energy_above_hull_meV_per_atom": 0, "magnetic_order": "none"}, "notes_on_the_results": {"notes": ["In this method it is a semimetal, whose few free carriers depend on how the Fermi level is smeared. Their plasma energy comes out about 0.7 eV, which is too rough to count as a value, and the plasmon gets none either.", "Up to 8 eV, the mean ε₂ of the transitions between bands has local peaks of 35 at 1.9 eV and 28 at 4.2 eV. It is already over 1 at 0.3 eV, the lowest energy that is looked at, so no onset is given.", "Between 0.5 and 5 eV, a small sphere of it in water absorbs with its most prominent peak at 2.80 eV, where its cross-section for each volume is 13 μm² per μm³ and ε is 6.3 + 18i. By 5 eV that cross-section has risen further, to 36. The sphere's plasmon needs ε₁ near −3.5 and a small ε₂.", "The remaining notes are on the crystal's structure and ground state.", "The ground state's bands, in r²SCAN, touch or overlap only slightly, and that functional can close a real gap."]}, "run_times": {"this_property": ["r²SCAN single point with independent-particle optics (4 atoms, 11×11×11 k-mesh, 57 bands, k·p interpolation between the k-points): 23 s on 4 vCPUs (Intel Xeon)."]}}